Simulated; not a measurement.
{"formula": "K2WF6", "space_group": "P4_2/mnm", "property": "relaxed structure and formation energy", "method": {"name": "r²SCAN+U (U = 3 eV on W)", "program": "dft", "known_error": "On oxides and halides with a U in our tests, it missed measured formation enthalpies by 0.03 eV per atom and volumes by 1% on average. Its competing phases and elements may have used any of our builds. Put on one zero, their energies agreed within 0.13 meV per atom in nine of ten, but about one magnetic run in fifty ended in another state."}, "notes": ["A learned potential took the relaxation's first steps, and DFT finished it. No distortion of lower symmetry was looked for, except any that an order of spins or orbitals brings, so the crystal may be unstable against one.", "The values with spin–orbit coupling rest on a further run, with no atom moved and the spins started along c. All the others leave it out.", "The hull is built from a list of measured and predicted phases of these elements, in the same method. Most of those were relaxed by a learned potential and then loosely by DFT, which in a few left the potential's cell as it was.", "The energies of the metals with a U, and of O₂, F₂ and Cl₂, each have a shift that is fitted to measured formation enthalpies.", "In our tests on fluorides of Cr and Co, the method favoured the metal's higher valence by about 0.2 eV per metal atom, which bears on the energy above the hull.", "A label such as F1 counts that element's sites, in the structure's order.", "The formation energy is relative to bcc K, W's fitted energy and F₂'s fitted energy.", "The formation energy isn't corrected for spin–orbit coupling.", "The gap in r²SCAN+U may be too narrow, but a U on Mo or W can also open a gap in a crystal that is really a metal.", "The magnetic orders were compared without spin–orbit coupling, which is strong on W, and can change which is lowest.", "r²SCAN+U can choose the wrong magnetic order, or give one to a crystal that really has none."], "caution": "Some of these results are doubtful; see the notes after them.", "structure": {"cell": {"a": 5.451, "c": 11.444}, "sites": [["K", "4e", 0, 0, 0.3364], ["W", "2a", 0, 0, 0], ["F", "4f", 0.2543, 0.2543, 0], ["F", "8j", 0.3324, 0.3324, 0.3673]], "relaxed_in": "r²SCAN+U (U = 3 eV on W)", "before_relaxation": {"source": "a calculated one from the Alexandria database", "space_group": "P4_2/mnm", "cell": {"a": 5.631, "c": 11.373}, "sites": [["K", "4e", 0, 0, 0.3349], ["W", "2a", 0, 0, 0], ["F", "4f", 0.2515, 0.2515, 0], ["F", "8j", 0.3237, 0.3237, 0.3704]]}}, "values": {"formation_energy_eV_per_atom": -2.945, "energy_above_hull_meV_per_atom": 10, "band_gap_eV": 2.36, "gap_is_direct": false, "least_direct_gap_eV": 2.41, "density_g_per_cm3": 3.67, "volume_Å3_per_atom": 18.89, "magnetic_order": "ferromagnetic", "kind_of_order_is_decided_in_this_method": false, "net_moment_μB_per_formula_unit": 2.0, "band_gap_with_spin_orbit_eV": 2.29, "dimensions_of_bonding": 3, "is_polar": false, "nearest_neighbours_Å": {"W–F": 1.96, "K–F": 2.59}, "neighbours": {"K": "6 F (2 at 2.59, 2 at 2.66 and 2 at 2.67 Å)", "W": "6 F (2 at 1.96 and 4 at 1.99 Å) [WF₆ octahedron, angles 81 to 99°]", "F1": "1 W at 1.96 Å and 2 K at 2.66 Å", "F2": "1 W at 1.99 Å and 2 K at 2.59 and 2.67 Å"}, "shortest_distances_of_other_pairs_Å": {"K–K": 3.74, "K–W": 3.85}, "lowest_mixture_of_other_formulas": [{"formula": "K2WF7", "space_group": "P2_1/c", "share_of_atoms": 0.635, "formation_energy_eV_per_atom": -3.019, "structure_is_by_analogy": true}, {"formula": "K3WF7", "space_group": "Cm", "share_of_atoms": 0.349, "formation_energy_eV_per_atom": -2.971, "structure_is_from": "Alexandria"}, {"formula": "W", "share_of_atoms": 0.016}], "energy_above_that_mixture_meV_per_atom": 10}, "notes_on_the_results": {"notes": ["The lowest orders that were compared lie within 1 meV per magnetic atom of each other, so in this method the crystal would order only below about 10 K, if at all, unless other pairs of spins couple more strongly.", "Another structure of this formula, one built by analogy with a form of K₂CrF₆, in space group C2/m, lies 30 meV per atom above the crystal.", "The relaxed crystal is itself among the listed phases, one from OQMD.", "The lowest calculated mixture of competing phases rests on the fitted energy of W, with which that metal's compounds are usually off by 0.1 eV for each of its atoms, and seldom by over 0.3. Alloys and other metal-rich compounds of W are left out in r²SCAN+U, and one of them might lower the mixture.", "The magnetic order is undecided, since the lowest states are too close to rank with confidence.", "Occupations of the d shells' natural orbitals, out of 1 for each spin, with U = 3 eV on W: W, majority 0.98 × 2, 0.28, 0.26, 0.20 and minority 0.26, 0.25, 0.17, 0.13 × 2.", "The electrons with a U may settle in several states, and this is the lowest that a search found in this cell.", "The band gap is indirect, from Γ to A. Both edges of the gap belong to the majority spin. The least direct gap within one spin lies at A."]}, "run_times": {"relaxation_and_ground_state": ["The learned potential PET-MAD, first guess at the structure, which DFT may not use (18 atoms): 10 s on 4 vCPUs (Intel Xeon).", "r²SCAN+U single point, 9 runs: from 4 s (18 atoms, 32 k-points, light settings) to 15 s (36 atoms, 18 k-points, spin-polarised, light settings) on 4 vCPUs (AMD EPYC), summing to 68 s.", "r²SCAN+U single point, 5 runs (spin-polarised): from 8 s (36 atoms, 16 k-points, light settings) to 45 s (36 atoms, 64 k-points) on 16 vCPUs, summing to 89 s.", "r²SCAN+U search for the lowest filling of the orbitals, 2 runs (18 atoms, 8 k-points, spin-polarised, light settings): 5 s to 2.4 min each on 4 vCPUs (AMD EPYC).", "r²SCAN+U relaxation (18 atoms, 32 k-points, spin-polarised, 5 steps): 8 s on 16 vCPUs (AMD EPYC).", "r²SCAN+U single point with band energies, 2 runs (18 atoms, 128 k-points, spin-polarised): 10 s (bands at 43 k-points) and 15 s (bands at 20 k-points) on 16 vCPUs.", "r²SCAN+U single point with band energies (18 atoms, 16 k-points, bands at 16 k-points, spin-polarised): 10 s on 4 vCPUs (AMD EPYC).", "r²SCAN+U+SOC single point with band energies (18 atoms, 16 k-points, bands at 16 k-points): 29 s on 16 vCPUs (Intel Xeon).", "Together these used 56 vCPU-minutes."]}}